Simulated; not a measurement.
{"formula": "HgCd2O3", "space_group": "R-3m", "property": "point defect", "of": {"defect": "In on Cd's site"}, "method": {"name": "r²SCAN supercell at one k-point, searched from several starting structures in PBEsol, corrected for its size, and set against HSE06's band edges", "program": "VASP 6.6.1, with our DFT code for the band edges and the permittivity, and pydefect 0.10.1 for the correction", "known_error": "Twenty donors' levels were 0.15 eV from measured ones on average, but the seven deeper than 0.1 eV were 0.4 off and the worst 1.4; formation energies were 0.5 eV off for Schottky and Frenkel pairs, nearly all in halides, and a like calculation of neutral oxygen vacancies was 0.8 eV off."}, "notes": ["Charges from +1 to −1 were calculated, in a supercell of 54 atoms whose images lie 10.3 Å apart. There, at one mean-value k-point, away from Γ, VASP relaxed ten defect structures with PBEsol, and then, with r²SCAN, the best at each charge that the defect held. A relaxation stops, often at its first step in the second functional, once it is predicted to gain under 4 meV more in the first or 8 meV in the second, and that gain is counted. One that runs out of steps may have up to 50 meV left. The size correction (after Kumagai and Oba) uses a static permittivity of 11.8 to 12.6 by axis.", "Only the nearest neighbours are listed, so longer bonds may be left out.", "The remaining notes are on the crystal's structure and ground state.", "The gap of an oxide of Zn, Cd, In or tetravalent Sn in r²SCAN is often half the real one."], "caution": "Some of these results are doubtful; see the notes after them.", "values": {"host_band_gap_eV": 1.31, "stable_charges": [1, 0], "further_charges_may_be_stable": true, "transition_levels": [{"charges": "+1/0", "above_valence_band_eV": 1.3, "below_conduction_band_eV": 0.02, "kind": "shallow donor"}], "formation_energy_with_fermi_level_at_valence_band_top_eV": {"+1": -1.42, "0": -0.12}, "formation_energy_with_fermi_level_in_mid_gap_eV": -0.76, "growth_for_these_energies": {"chemical_potentials_from_elements_at_0_K_eV": {"In": -3.34, "Cd": -1.61}, "in_equilibrium_with": ["the phases into which the crystal would decompose, in its place", "elemental Hg", "solid CdO from the Materials Project", "solid HgCdO₂ from the Materials Project", "solid CdIn₂O₄ from the Materials Project"]}}, "structure": {"cell": {"a": 3.42, "c": 26.827}, "sites": [["Hg", "3a", 0, 0, 0], ["Cd", "6c", 0, 0, 0.2161], ["O", "3b", 0, 0, 0.5], ["O", "6c", 0, 0, 0.0736]], "relaxed_in": "r²SCAN", "starting_structure": "a calculated one from the Alexandria database"}, "ground_state": {"method": "r²SCAN", "program": "our DFT code", "energy_above_hull_meV_per_atom": 7, "magnetic_order": "none"}, "notes_on_the_results": {"notes": ["Its formation energy is below zero at every Fermi level, so either the crystal takes up this defect in bulk, or a competing phase that would limit it isn't listed.", "Aligned by the mean electrostatic potential, HSE06's valence-band top lies 0.66 eV below r²SCAN's, and its conduction-band bottom 0.26 eV above r²SCAN's, whose gap is 0.39 eV with the supercell's settings. These values leave out spin–orbit coupling, which widens the ground state's gap by 0.03 eV. Unless it is said below, a deep level stays put while those edges move, so its depth changes by that edge's shift.", "The level (+1/0) is shallow: no deeper state of its electron was found by a search that began in PBEsol, and a hydrogen-like model with a calculated band mass of 0.2 free-electron masses binds it by roughly 0.019 eV.", "At a charge of +1, it has 6 O at 2.18 to 2.22 Å, where Cd had 6 O at 2.30 to 2.38 Å.", "By these energies the crystal can't form from O₂ at 1000 K and 1 bar (−1.10 eV for O), so, of the growths that its competing phases allow, the one that needs the least of that gas is taken, whether or not it is the best. These energies put the crystal 7 meV per atom above its competing phases of other formulas, which is within the functional's error, so it is taken as level with them, which narrows the chemical potentials' range or fixes them.", "At a charge of −1 the extra electrons spread widely from each of the search's usual starting structures that settled in PBEsol, whose conduction band lies too low. So four distorted starting structures were relaxed again at a k-point where that band lies 0.92 eV higher. None gave a settled structure with those electrons localised in the gap. A DX centre isn't ruled out."]}, "run_times": {"this_property": ["Our DFT code, r²SCAN single point (6 atoms, 98 k-points): 15 s on 4 vCPUs (Intel Xeon).", "Our DFT code, HSE06 single point with band energies, 2 runs (6 atoms, 169 k-points): 24 s (bands at 1 k-point) and 40 s (bands at 3 k-points) on 16 vCPUs (AMD EPYC).", "Our DFT code, r²SCAN single point with band energies (6 atoms, 432 k-points, bands at 4 k-points): 6 s on 4 vCPUs (AMD EPYC).", "Our DFT code, r²SCAN DFPT Γ-point phonons, permittivity and Born charges with their ground state (6 atoms, 512 k-points, 1,352-point k-mesh for the density and further k-points of its own for the field's response): 15 min on 4 vCPUs (Intel Xeon Platinum 8488C).", "pydefect, finite-size charge corrections, 9 runs: 2 to 3 s each on 4 vCPUs, summing to 19 s.", "Its runs, timed or not, include those on the perfect crystal, and any on an element, but not those behind its hull of competing phases."]}}